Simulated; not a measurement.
{"reaction": "GaH2Br → GaH2 + Br", "what": "Loss of Br from bromodihydridogallium as a radical, in the gas", "about": "Each species is calculated as one uncharged molecule in vacuum, in its lowest form found, whatever its form in a real solid, liquid or vapour. Molecules are chosen to fill series, and some have never been made.", "series": ["Loss of Br from MH2Br as a radical, in the gas", "Loss of X from GaH2X as a radical, in the gas", "Loss of Br from GaBrZ2 as a radical, in the gas", "Loss of Br from GaBrₙH₃₋ₙ as a radical, in the gas"], "method": {"program": "The DFT code, in Gaussian basis sets, with all electrons and scalar relativity (X2C).", "structures": "Shapes, conformers and spins were searched with the learned potential OrbMol-v2. The lowest few of each spin were then relaxed in PBE0-D3(BJ), which also gave the harmonic vibrations. That used x2c-TZVPPall on C and H, and the energies' basis on other atoms.", "energies": "Single points on those structures, each with a search for lower electronic states, in x2c-TZVPPall (quadruple zeta from K on) with added diffuse functions, and with no counterpoise correction. Open shells are unrestricted, and so is a singlet where that lowers it. Each species has the spin that is lowest in ωB97M-V, which is the main method. ωB97M(2) is a double hybrid.", "CCSD(T)": "On restricted Hartree–Fock orbitals, in x2c-TZVPPall, plus MP2's change on going to x2c-QZVPPall with added diffuse functions. Hf to Hg instead have cc-pwCVTZ-PP and cc-pwCVQZ-PP, with core potentials. The valence is correlated, with any shells just under it, and the rest is frozen. It isn't extrapolated to a complete basis.", "thermal_terms": "An ideal gas at 1 bar, of rigid rotors with PBE0-D3(BJ)'s unscaled harmonic vibrations. The entropy of modes under about 100 cm⁻¹ is damped by Grimme's formula. Only one conformer counts, so entropies and free energies of floppy molecules are rough. All the methods share these terms, and the spin–orbit shift.", "charges_and_bond_orders": "Intrinsic charges and spin populations come from the DFT code's own form of intrinsic atomic orbitals, and bond orders are Wiberg–Mayer indices in similar orbitals.", "spin_orbit_coupling": "Only degenerate radicals' first-order lowering is counted, from their PBE0 orbitals, or for a free atom from the DFT code's built-in PBE atom."}, "check_against_measurements": "This reaction counts as unchecked, as the check had too few cases like it. On 36 measured main-group bond enthalpies (nearly all to H, halogens or alkyls, and none of them to Ga or In), ωB97M-V is off by a mean of 10 kJ/mol (3.1%), and passes the marks that were set beforehand.", "check_of_the_search": "Of 139 random reactions that were searched again, with 2.5 times the effort and other random starts, 0 of 263 species and 2 of 32 saddles came out over 4 kJ/mol lower. The largest fall in a barrier was 41 kJ/mol (13%). The reaction enthalpies moved by a mean of 0.1 kJ/mol (0.04%). That leaves out 1 whose repeat hadn't ended.", "products_less_reactants": {"enthalpy_at_298_K_kJ_per_mol": {"ωB97M-V": 377.5, "PBE0-D3(BJ)": 383.6, "r²SCAN-D4": 385.9, "ωB97M(2)": 389.2, "CCSD(T)": 389.2}, "agreement": "The 5 values agree on its sign. They span 12 kJ/mol, or 3% of ωB97M-V's.", "its_parts_kJ_per_mol": {"ωB97M-V electronic energy": 399.5, "spin–orbit shift": -15.4, "PBE0-D3(BJ) zero-point energy": -10.7, "heating to 298 K": 4.1}, "PBE0-D3(BJ)_entropy_at_298_K_J_per_mol_K": 124, "ωB97M-V_Gibbs_energy_at_1_bar_kJ_per_mol": {"298 K": 341, "500 K": 315, "700 K": 290}, "D3(BJ)_dispersion's_part_of_PBE0's_value_kJ_per_mol": 3.4}, "the_broken_bond_in_PBE0-D3(BJ)": {"ligand": "Br", "distances_Å": {"Ga–Br": 2.284}, "bond_order": 1.08, "relaxed_force_constant_N_per_m": 199, "ligand's_intrinsic_charge_e": -0.27, "ligand's_Bader_charge_e": -0.55, "electronic_energy_to_part_the_unrelaxed_fragments_kJ_per_mol": 409, "their_relaxation_afterwards_kJ_per_mol": {"the rest": -4, "the ligand": 0}}, "ceilings_on_the_rate": {"method": "A rough ceiling, as no path was searched: the equilibrium constant, times the rate at which the two products would rejoin if every collision of hard spheres 5 Å across did so, and at most kT/h. A barrier to rejoining, a change of spin or the need to line up makes the real rate lower, perhaps by powers of ten. It's the forward rate alone, in the high-pressure limit, so a small molecule at a reactor's pressure can be far slower, and a surface far faster. The rates aren't checked against measurements, and an error of 10 kJ/mol changes one 8-fold at 300 °C. The methods share their entropies, whose error can be tenfold too, and isn't in the spread.", "200 °C": {"log10_of_the_rate_per_s": {"ωB97M-V": -25.4, "PBE0-D3(BJ)": -26.1, "r²SCAN-D4": -26.3, "ωB97M(2)": -26.7, "CCSD(T)": -26.7}, "spread_across_methods_in_powers_of_ten": 1.3, "in_ωB97M-V": {"set_by": "the products' parting", "ΔH_kJ_per_mol": 378, "log10_of_the_prefactor_of_exp(−ΔH/RT)_per_s": 16.3}}, "300 °C": {"log10_of_the_rate_per_s": {"ωB97M-V": -18.2, "PBE0-D3(BJ)": -18.7, "r²SCAN-D4": -18.9, "ωB97M(2)": -19.2, "CCSD(T)": -19.2}, "spread_across_methods_in_powers_of_ten": 1.1, "in_ωB97M-V": {"set_by": "the products' parting", "ΔH_kJ_per_mol": 378, "log10_of_the_prefactor_of_exp(−ΔH/RT)_per_s": 16.3}}, "400 °C": {"log10_of_the_rate_per_s": {"ωB97M-V": -13.1, "PBE0-D3(BJ)": -13.6, "r²SCAN-D4": -13.7, "ωB97M(2)": -14.0, "CCSD(T)": -14.0}, "spread_across_methods_in_powers_of_ten": 0.9, "in_ωB97M-V": {"set_by": "the products' parting", "ΔH_kJ_per_mol": 378, "log10_of_the_prefactor_of_exp(−ΔH/RT)_per_s": 16.2}}}, "species": [{"species": "GaH2Br", "name": "bromodihydridogallium", "formula": "H2BrGa", "spin": "singlet", "starts_relaxed": {"by the learned potential": 16, "by DFT, until clearly higher": 3}, "in_PBE0-D3(BJ)": {"bonds_to_the_centre": [{"ligand": "H", "count": 2, "distances_Å": {"Ga–H": 1.541}, "bond_order": 0.92, "relaxed_force_constant_N_per_m": 240, "ligand's_intrinsic_charge_e": -0.15}, {"ligand": "Br", "count": 1, "distances_Å": {"Ga–Br": 2.284}, "bond_order": 1.08, "relaxed_force_constant_N_per_m": 199, "ligand's_intrinsic_charge_e": -0.27}], "angles_degrees": {"Br–Ga–H": [115], "H–Ga–H": [130]}, "centre's_charge_e": {"intrinsic": 0.57, "Bader": 1.25}, "dipole_moment_D": 1.89, "highest_filled_level_eV": -8.02, "orbital_gap_eV": 6.13, "zero_point_energy_kJ_per_mol": 37.1, "entropy_at_298_K_J_per_mol_K": 276, "strongest_harmonic_infrared_bands_[cm⁻¹,km/mol]": [[300, 37], [612, 69], [731, 182], [2028, 68], [2040, 175]], "atoms_Å": "Ga 0.000 0.000 0.000; H -0.336 -0.217 -1.488; H 1.034 0.939 0.651; Br -1.220 -1.262 1.462"}}, {"species": "GaH2", "name": "gallium dihydride", "formula": "H2Ga", "spin": "doublet", "⟨S²⟩_in_ωB97M-V": 0.752, "starts_relaxed": {"by the learned potential": 8, "by DFT, until clearly higher": 3}, "in_PBE0-D3(BJ)": {"bonds_to_the_centre": [{"ligand": "H", "count": 2, "distances_Å": {"Ga–H": 1.58}, "bond_order": 0.95, "relaxed_force_constant_N_per_m": 196, "ligand's_intrinsic_charge_e": -0.14}], "angles_degrees": {"H–Ga–H": [121]}, "centre's_charge_e": {"intrinsic": 0.29, "Bader": 0.75}, "centre's_intrinsic_spin_population": 0.84, "dipole_moment_D": 0.19, "highest_filled_level_eV": -5.59, "orbital_gap_eV": 3.2, "zero_point_energy_kJ_per_mol": 26.4, "entropy_at_298_K_J_per_mol_K": 225, "strongest_harmonic_infrared_bands_[cm⁻¹,km/mol]": [[737, 116], [1803, 93], [1872, 370]], "atoms_Å": "Ga 0.000 0.000 0.000; H -1.482 -0.367 0.408; H 0.833 -0.936 -0.963"}}, {"species": "Br", "name": "bromine atom", "formula": "Br", "smiles": "[Br]", "spin": "doublet", "⟨S²⟩_in_ωB97M-V": 0.752}], "run_times": ["search over shapes, conformers and spins, with the learned potential OrbMol-v2, 2 runs (3 to 4 atoms): 10 to 20 s each on 4 vCPUs (AMD EPYC, Intel Xeon).", "PBE0-D3(BJ) relaxations and vibrations, in the DFT code, 3 runs (1 to 4 atoms): 7 to 113 s each on 4 vCPUs (AMD EPYC, Intel Xeon).", "single points in four functionals, with PBE0's charges and bond orders, in the DFT code, 3 runs (1 to 4 atoms): 12 to 31 s each on 4 vCPUs (AMD EPYC, Intel Xeon).", "CCSD(T) in a triple-zeta basis, and MP2 in a quadruple-zeta one, in the DFT code (4 atoms): 11 s on 8 vCPUs (AMD EPYC).", "CCSD(T) in a triple-zeta basis, and MP2 in a quadruple-zeta one, in the DFT code, 2 runs (1 to 3 atoms): 4 to 11 s each on 4 vCPUs (AMD EPYC).", "PBE0-D3(BJ) single points of the two unrelaxed fragments, in the DFT code (3 atoms): 6 s on 4 vCPUs (AMD EPYC)."]}